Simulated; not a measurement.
{"formula": "Nd2Pd3Ge5", "space_group": "Ibam", "property": "orbital make-up of the electronic states", "method": {"name": "r²SCAN, with Löwdin's projections of the states", "program": "our DFT code", "known_error": "In our tests on 61 crystals, our DFT code and VASP agreed within 0.05 eV on a centre and 1 point on a share nine times in ten, but another choice of orbitals often changes a share by 10 to 60% of itself, and typically moves a centre by 0.1 eV, or by 0.3 for an early metal's d and 0.7 for a metal's p."}, "notes": ["Our DFT code projects the states on free atoms' orbitals, made orthogonal by Löwdin's method, and our own script averages over energy, so counts and shares are approximate.", "A shell's centre is the mean energy of the middle 80% of its filled states, over all its element's atoms, and its marks are the means around their 10% and 90% points. Its count includes its share of the bonds, so a formally empty shell has one too.", "Energies are from the Fermi level, and states are counted down to −12 eV, or −17 for Nd 5d, Ge 4s and Ge 4p. A shell may have gaps between its marks, so its centre is a mean and needn't be a level. Weight in a distant band can pull a mark far out, and the centre too.", "Densities of states are of both spins, and are converged to about 5%, except beside narrow peaks and in dips. Those at the Fermi level are averaged over about 0.1 eV, so beside a steep edge they take in its tail.", "The rest of the states lies in shells that aren't named, such as most elements' outer s, or in no orbital, as between the atoms. Most metals' empty p shells aren't projected on, so their neighbours' counts and shares take in part of that weight.", "The d shell of Nd is wide enough to take in part of the neighbours' states, so its weight in the filled states and at the Fermi level can be too high.", "The remaining notes are on the crystal's structure and ground state.", "Nd is calculated as trivalent, with its 4f electrons held in the core, so their moment and levels are left out. Its PAW file is pslibrary's, regenerated with an added f projector that was set by agreement with VASP."], "values": {"filled_shells": {"Nd 5d": {"electrons_per_atom": 2.2, "centre_eV": -2.78, "lower_mark_eV": -8.1, "upper_mark_eV": -0.5}, "Pd 4d": {"electrons_per_atom": 9.2, "centre_eV": -4.05, "lower_mark_eV": -5.6, "upper_mark_eV": -2.2}, "Ge 4s": {"electrons_per_atom": 1.4, "centre_eV": -9.03, "lower_mark_eV": -11.6, "upper_mark_eV": -3.2}, "Ge 4p": {"electrons_per_atom": 2.7, "centre_eV": -3.62, "lower_mark_eV": -7.4, "upper_mark_eV": -1.0}}, "states_at_the_fermi_level_per_eV_per_atom": 0.29, "mean_states_per_eV_per_atom_in_ranges_from_the_fermi_level": {"−1.5 to 0 eV": 0.4, "−0.3 to 0 eV": 0.3, "0 to 0.3 eV": 0.32, "0 to 1.5 eV": 0.37}, "shares_at_the_fermi_level_percent": {"Ge 4p": 39, "Nd 5d": 23, "Pd 4d": 22, "Ge 4s": 11, "the rest": 5}, "states_at_the_fermi_level_per_eV_per_atom_of_its_element": {"Nd 5d": 0.33, "Pd 4d": 0.21, "Ge 4s": 0.067, "Ge 4p": 0.23}}, "structure": {"cell": {"a": 10.181, "b": 12.064, "c": 6.205}, "sites": [["Nd", "8j", 0.2324, 0.3704, 0], ["Pd", "4a", 0, 0, 0.25], ["Pd", "8j", 0.1084, 0.6399, 0], ["Ge", "4b", 0.5, 0, 0.25], ["Ge", "8g", 0, 0.2251, 0.25], ["Ge", "8j", 0.155, 0.1068, 0]], "relaxed_in": "r²SCAN", "starting_structure": "a calculated one from the Open Quantum Materials Database"}, "ground_state": {"method": "r²SCAN", "program": "our DFT code", "energy_above_hull_meV_per_atom": 0, "magnetic_order_without_4f_moments": "none"}, "notes_on_the_results": {"notes": ["Within 1.5 eV of the Fermi level the density of states, per eV and atom and averaged over about 0.1 eV, is highest (0.59) at −1.35 eV. Within 1.5 eV of the Fermi level it is lowest (0.28) at −0.35 eV."]}, "run_times": {"this_property": ["Our DFT code, r²SCAN single point with density of states (20 atoms, 7×7×7 k-mesh, 13×13×13 k-mesh for the density of states): 2.7 min on 16 vCPUs (AMD EPYC)."]}}